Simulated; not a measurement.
{"formula": "BS2", "space_group": "P2_1/c", "property": "point defect", "of": {"defect": "B vacancy", "site": ["B", "4e", 0.02, 0.1344, 0.2516]}, "method": {"name": "HSE06 supercell at one k-point, with the atoms held where r²SCAN+rVV10 left them after a search in PBEsol, and corrected for its size", "program": "VASP 6.6.1, with our DFT code for the band gap and the permittivities, and pydefect 0.10.1 for the correction"}, "notes": ["Charges from +3 to −1 were calculated, in a supercell of 72 atoms whose images lie 10.5 Å apart. There, at one mean-value k-point, away from Γ, VASP relaxed 16 defect structures with PBEsol, and then, with r²SCAN+rVV10, the best at each charge that the defect held. A relaxation stops, often at its first step in the second functional, once it is predicted to gain under 4 meV more in the first or 8 meV in the second, and that gain is counted. One that runs out of steps may have up to 50 meV left. The size correction (after Kumagai and Oba) uses a static permittivity of 2.9 to 6.7 by axis. Of two sites it is on the one that is lowest at a charge of +1, by 0.07 eV in PBEsol. Its other charges were started only there, and on another site its levels may differ.", "The remaining notes are on the crystal's structure and ground state.", "The gap in r²SCAN+rVV10 is typically 20 to 30% too narrow, by our tests."], "caution": "Some of these results are doubtful; see the notes after them.", "values": {"host_band_gap_eV": 3.27, "stable_charges": [1, 0, -1], "transition_levels": [{"charges": "+1/0", "above_valence_band_eV": 0.51, "below_conduction_band_eV": 2.76}, {"charges": "0/-1", "above_valence_band_eV": 1.45, "below_conduction_band_eV": 1.82}]}, "structure": {"cell": {"a": 6.806, "b": 10.544, "c": 7.683, "beta": 117.68}, "sites": [["B", "4e", 0.02, 0.1344, 0.2516], ["B", "4e", 0.1728, 0.6334, 0.7655], ["S", "4e", 0.0832, 0.1977, 0.759], ["S", "4e", 0.2451, 0.5857, 0.2753], ["S", "4e", 0.245, 0.0329, 0.2728], ["S", "4e", 0.3886, 0.7393, 0.7845]], "relaxed_in": "r²SCAN+rVV10", "starting_structure": "a calculated one from the Materials Cloud three-dimensional crystals database, as copied in the data set Massive Atomic Diversity"}, "ground_state": {"method": "r²SCAN+rVV10", "program": "our DFT code", "energy_above_hull_meV_per_atom": 0, "magnetic_order": "none"}, "notes_on_the_results": {"notes": ["VASP then ran HSE06 on three of the defect's structures and on the perfect cell, with the atoms held. Those are the states that were stable in r²SCAN or might become so, and the hybrid hasn't tested any other charge. The valence-band top is the perfect cell's highest level, moved by r²SCAN's step from its k-point to the true top, and the gap of 3.3 eV is HSE06's by our DFT code.", "As the Fermi level rises through the gap, the defect's charge goes from +1 to 0, then −1. (+1/0) lies 0.51 eV above the valence-band top and 2.76 eV below the conduction-band bottom. (0/−1) lies 1.45 eV above the valence-band top and 1.82 eV below the conduction-band bottom.", "Counting from the valence-band top, the study from r²SCAN+rVV10's energies, in the same gap, has (+1/0) at 0.29 eV; (0/−1) at 1.42 eV.", "At a charge of +1, one S atom nearby moves 1.8 Å, into the empty site, and then has 3 S at 2.05 to 2.15 Å. At a charge of 0, with one unpaired electron and 87% of the atoms' spin on three S, one S atom nearby moves 1.4 Å towards the site, and then has 3 S at 2.07 to 2.43 Å. At a charge of −1, one S atom nearby moves 1.1 Å towards the site, and then has 3 S at 2.08 to 2.42 Å.", "At a charge of +1 it has in effect become S on B's site beside a vacancy of S. No barrier to that change was calculated, so a plain vacancy may persist, with other levels. Only the nearest neighbours are listed, so longer bonds may be left out.", "HSE06 often makes so wide a gap too narrow, by a few tenths of an eV or, in the widest, by over 2 eV, so levels may lie further from one edge or both than is given, and one just inside the true gap may be missed."], "on_the_method": {"known_error": "This sort of defect wasn't checked systematically, but donors' levels deeper than 0.1 eV were 0.3 eV from measured ones on average, and anion vacancies' 0.5 eV."}}, "run_times": {"this_property": ["Our DFT code, r²SCAN single point (24 atoms, 24 k-points): 14 s on 4 vCPUs (AMD EPYC).", "Our DFT code, r²SCAN single point (24 atoms, 90 k-points): 12 s on 16 vCPUs (AMD EPYC).", "Our DFT code, r²SCAN single point with band energies, 3 runs (24 atoms, 24 k-points): from 9 s (bands at 43 k-points) to 16 s (bands at 73 k-points) on 16 vCPUs (AMD EPYC), summing to 35 s.", "Our DFT code, HSE06 single point with band energies (24 atoms, 24 k-points, bands at 3 k-points): 82 s on 32 vCPUs (AMD EPYC).", "Our DFT code, r²SCAN single point with band energies (24 atoms, 48 k-points, bands at 4 k-points): 9 s on 16 vCPUs (AMD EPYC).", "Our DFT code, r²SCAN DFPT Γ-point phonons, permittivity and Born charges with their ground state (24 atoms, 32 k-points, further k-points of its own for the field's response): 64 s on 16 vCPUs (AMD EPYC).", "pydefect, finite-size charge corrections, 17 runs: 2 to 3 s each on 4 vCPUs, summing to 43 s.", "Its runs, timed or not, include those on the perfect crystal, and the semilocal search for the defect's structures."]}}